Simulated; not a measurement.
{"formula": "Mg5TiO4(BO3)2", "space_group": "Pmc2_1", "property": "Bader charges", "method": {"name": "r²SCAN, with Bader's analysis of the density", "program": "our DFT code", "known_error": "In our tests on over 100 crystals, our DFT code's and VASP's mean charges of an element differed by 0.01 e in the median, and by about 0.3 e at most, in perchlorates, where our DFT code's match a calculation with all the electrons."}, "notes": ["Sites are numbered by element in the order of the structure's list, and are given only where an element's atoms differ by 0.05 e or more.", "A Bader charge is not an oxidation state: in a salt it's usually smaller, and in an alloy it also counts how the atoms share the space.", "Our own script averages the atoms' charges, and gives any maximum of the density on a bond between two like atoms of a non-metal or metalloid to those atoms."], "structure": {"cell": {"a": 3.012, "b": 9.283, "c": 12.334}, "sites": [["Mg", "2a", 0, 0.2346, 0], ["Mg", "2a", 0, 0.239, 0.2764], ["Mg", "2a", 0, 0.2367, 0.5671], ["Mg", "2b", 0.5, 0.018, 0.1629], ["Mg", "2b", 0.5, 0.2302, 0.7763], ["Ti", "2b", 0.5, 0.4915, 0.3969], ["B", "2b", 0.5, 0.0287, 0.4206], ["B", "2b", 0.5, 0.4836, 0.1412], ["O", "2a", 0, 0.133, 0.7068], ["O", "2a", 0, 0.1525, 0.1371], ["O", "2a", 0, 0.3658, 0.4251], ["O", "2a", 0, 0.3738, 0.8602], ["O", "2b", 0.5, 0.1066, 0.326], ["O", "2b", 0.5, 0.1029, 0.5169], ["O", "2b", 0.5, 0.1221, 0.9218], ["O", "2b", 0.5, 0.371, 0.638], ["O", "2b", 0.5, 0.4085, 0.0417], ["O", "2b", 0.5, 0.4101, 0.2409]], "relaxed_in": "r²SCAN", "starting_structure": "a calculated one from the Materials Project"}, "values": {"mean_charges_e": {"Mg": 1.75, "Ti": 2.35, "B": 2.41, "O": -1.59}, "charges_of_unlike_sites_e": {"O1": -1.7, "O2": -1.69, "O3": -1.31, "O4": -1.39, "O5": -1.69, "O6": -1.69, "O7": -1.69, "O8": -1.68, "O9": -1.54, "O10": -1.56}, "mean_basin_volumes_Å3": {"Mg": 4.6, "Ti": 7.0, "B": 1.6, "O": 13.9}}, "ground_state": {"method": "r²SCAN", "program": "our DFT code", "energy_above_hull_meV_per_atom": 57, "magnetic_order": "none"}, "notes_on_the_results": {"notes": ["The remaining notes are on the crystal's structure and ground state.", "At its size, the gap in r²SCAN is typically 20 to 40% too narrow, by our tests, and can be under half the real one."]}, "run_times": {"this_property": ["Our DFT code, r²SCAN single point with Bader charges (36 atoms, 108 k-points): 25 s on 16 vCPUs (AMD EPYC)."]}}